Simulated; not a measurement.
{"formula": "Ba3Mn2MoO9", "space_group": "P-3m1", "property": "relaxed structure and formation energy", "method": {"name": "r²SCAN+U (U = 1.7 eV on Mn and 2.7 eV on Mo)", "program": "dft", "known_error": "On oxides and halides with a U in our tests, it missed measured formation enthalpies by 0.03 eV per atom and volumes by 1% on average. Its competing phases and elements may have used any of our builds. Put on one zero, their energies agreed within 0.13 meV per atom in nine of ten, but about one magnetic run in fifty ended in another state."}, "notes": ["A learned potential took the relaxation's first steps, and DFT finished it. No distortion of lower symmetry was looked for, except any that an order of spins or orbitals brings, so the crystal may be unstable against one.", "The hull is built from a list of measured and predicted phases of these elements, in the same method. Most of those were relaxed by a learned potential and then loosely by DFT, which in a few left the potential's cell as it was.", "The energies of the metals with a U, and of O₂, F₂ and Cl₂, each have a shift that is fitted to measured formation enthalpies.", "The states at the Fermi level are averaged over about 0.1 eV.", "A label such as Ba1 counts that element's sites, in the structure's order.", "The formation energy is relative to bcc Ba, Mn's fitted energy, Mo's fitted energy and O₂'s fitted energy.", "Our list of phases has no other structure of this formula, so none was compared.", "r²SCAN+U can choose the wrong magnetic order, or give one to a crystal that really has none."], "caution": "Some of these results are doubtful; see the notes after them.", "values": {"formation_energy_eV_per_atom": -2.61, "energy_above_hull_meV_per_atom": 9, "band_gap_eV": 0.0, "states_at_fermi_level_per_eV_per_atom": 0.03, "unenhanced_sommerfeld_coefficient_mJ_per_K2_per_mol_of_atoms": 0.07, "density_g_per_cm3": 6.43, "volume_Å3_per_atom": 13.12, "magnetic_order": "ferromagnetic", "kind_of_order_is_decided_in_this_method": false, "net_moment_μB_per_formula_unit": 8.0, "dimensions_of_bonding": 3, "is_polar": false, "nearest_neighbours_Å": {"Mo–O": 1.93, "Mn–O": 1.97, "Ba–O": 2.81}, "neighbours": {"Ba1": "12 O (6 at 2.85 and 6 at 2.87 Å) [BaO₁₂ cuboctahedron]", "Ba2": "12 O (3 at 2.81, 6 at 2.85 and 3 at 2.89 Å) [BaO₁₂ cuboctahedron]", "Mn": "6 O (3 at 1.97 and 3 at 2.15 Å) [MnO₆ octahedron]", "Mo": "6 O at 1.93 Å [MoO₆ octahedron]", "O1": "2 Mn at 1.97 Å (180° apart) and 4 Ba (2 at 2.81 and 2 at 2.85 Å)", "O2": "1 Mo at 1.93 Å, 1 Mn at 2.15 Å (Mo–O–Mn 178°) and 4 Ba (2 at 2.85, 1 at 2.87 and 1 at 2.89 Å)"}, "shortest_distances_of_other_pairs_Å": {"Ba–Mn": 3.37, "Ba–Mo": 3.5, "Mn–Mn": 3.94}, "lowest_mixture_of_other_formulas": [{"formula": "Ba2MnMoO6", "space_group": "Fm-3m", "share_of_atoms": 0.571, "formation_energy_eV_per_atom": -2.659, "structure_is_from": "the Materials Project"}, {"formula": "Ba8Mn8O23", "space_group": "Amm2", "share_of_atoms": 0.371, "formation_energy_eV_per_atom": -2.551, "structure_is_from": "the Materials Project"}, {"formula": "BaMoO4", "space_group": "I4_1/a", "share_of_atoms": 0.057, "formation_energy_eV_per_atom": -2.666, "structure_is_from": "the Materials Project"}], "energy_above_that_mixture_meV_per_atom": 9}, "structure": {"cell": {"a": 5.696, "c": 7.006}, "sites": [["Ba", "1a", 0, 0, 0], ["Ba", "2d", "1/3", "2/3", 0.3255], ["Mn", "2d", "1/3", "2/3", 0.8449], ["Mo", "1b", 0, 0, 0.5], ["O", "3e", 0.5, 0, 0], ["O", "6i", 0.1599, 0.8401, 0.6581]], "relaxed_in": "r²SCAN+U (U = 1.7 eV on Mn and 2.7 eV on Mo)", "before_relaxation": {"source": "a calculated one from the Alexandria database", "space_group": "P-3m1", "cell": {"a": 5.781, "c": 7.114}, "sites": [["Ba", "1a", 0, 0, 0], ["Ba", "2d", "1/3", "2/3", 0.3251], ["Mn", "2d", "1/3", "2/3", 0.8447], ["Mo", "1b", 0, 0, 0.5], ["O", "3e", 0.5, 0, 0], ["O", "6i", 0.1602, 0.8398, 0.6583]]}}, "notes_on_the_results": {"notes": ["Through its 12 O, Ba1 shares faces with 6 Ba, 6 Mn and 2 Mo, and corners with 12 Ba. Through its 12 O, Ba2 shares faces with 6 Ba, 5 Mn and 3 Mo, and corners with 12 Ba. Through its 6 O, Mn shares faces with 8 Ba, and corners with 3 Mn (Mn–O–Mn 180°) and 3 Mo. Through its 6 O, Mo shares faces with 8 Ba, and corners with 6 Mn.", "The Mn ions lie on a symmetry axis and, by a rough count from the net moment, may have their d level partly filled, and no run started from a Jahn–Teller distortion that alternates from ion to ion. So r²SCAN+U could have missed a gap that needs such a distortion, or an order of the orbitals or charges.", "Occupations of the d shells' natural orbitals, out of 1 for each spin, with U = 1.7 eV on Mn and 2.7 eV on Mo: Mn, majority 0.99 × 3, 0.77 × 2 and minority 0.16 × 2, 0.07 × 3; Mo, majority 0.42 × 2, 0.40, 0.39 × 2 and minority 0.40 × 2, 0.38 × 3.", "The electrons with a U may settle in several states, and this is the lowest that a search found in this cell.", "It has no gap, as the valence and conduction bands overlap, by at least 0.42 eV.", "The crystal comes out as a metal with its U, which suits insulators: a U favours moments, and an order of charges or orbitals that would open a gap can be missed."]}, "run_times": {"relaxation_and_ground_state": ["The learned potential PET-OMat, first guess at the structure, which DFT may not use (15 atoms): 9 s on 4 vCPUs (AMD EPYC).", "r²SCAN+U single point, 13 runs (15 atoms, spin-polarised): from 9 s (36 k-points, light settings) to 43 s (4×4×4 k-mesh) on 4 vCPUs (AMD EPYC), summing to 5.2 min.", "r²SCAN+U single point, 12 runs (spin-polarised): from 12 s (15 atoms, 288 k-points) to 92 s (60 atoms, 96 k-points, light settings) on 16 vCPUs (AMD EPYC), summing to 5.2 min.", "r²SCAN+U search for the lowest filling of the orbitals, 2 runs (15 atoms, 18 k-points, spin-polarised, light settings): 9 to 38 s each on 4 vCPUs (AMD EPYC).", "r²SCAN+U relaxation (15 atoms, 100 k-points, spin-polarised, 7 steps): 15 s on 16 vCPUs (AMD EPYC).", "r²SCAN+U single point (15 atoms, 144 k-points, spin-polarised, light settings): 74 s on 4 vCPUs (AMD EPYC).", "r²SCAN+U single point with band energies, 4 runs (15 atoms, 486 k-points, spin-polarised): from 17 s (bands at 11 k-points) to 44 s (bands at 396 k-points) on 16 vCPUs (AMD EPYC), summing to 1.8 min.", "Together these used 2.4 vCPU-hours."]}}